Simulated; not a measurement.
{"fragment": "OH", "formula": "HO", "covered_by": "CO*, 10 in the cell, or 9.1 a nm²", "face": "Ir(211)", "about": "Part of a network of reactions for the thermal atomic layer deposition of Ir on itself. The slab was cut from the crystal at rev-vdW-DF2's lattice (a = 3.859 Å), and is 8.5 Å thick, with its lowest 50% of atoms held. It has (111) terraces three atoms wide, between (100) steps. In rev-vdW-DF2's tests of this slab with Cl, CO and an adatom, a finer k-mesh than the energies' moved an energy of adsorption by up to 0.008 eV (0.4%), a wider cell (where the site was the same) by 0.009 eV (0.5%), and more held layers by 0.02 eV (1.2%), where the percentages are of those energies' mean size.", "method": "Plane-wave PAW DFT in our DFT code. rev-vdW-DF2 made the structures and vibrations, from starts that learned potentials proposed, and r²SCAN+rVV10, optB88-vdW and RPBE are single points on those structures. optB88-vdW is close kin to rev-vdW-DF2, so their agreement shows little. RPBE has no dispersion, so it binds large fragments too weakly, to the slab and to each other. A star marks what is adsorbed. Energies are electronic, with no zero-point energy unless they say so. PET-MAD ran with D3 dispersion. The slab is Ir72, with its lowest 36 atoms held, in a cell of 1.09 nm² by 25 Å, with a dipole correction. Its k-mesh is 2×2 shifted for structures and 3×3 shifted for energies, which are extrapolated from a Gaussian smearing of 0.2 eV. Each energy had a search for lower electronic states. rev-vdW-DF2's also tested for a magnet, and the other methods have spin only where it found one. In a bond or a structure the slab's atoms are marked (s) and the layer's (l), and z is from the slab's highest atom under the layer alone. Atoms count as bonded within 1.22 times the sum of their covalent radii plus 0.1 Å, and hollows of different stacking aren't told apart. Wavenumbers are with the slab held still, so by the reduced mass the stretch of a bond to one of its atoms is too low, by up to about half where that atom is much the lighter. The layer is held still too, so the stretch of a heavy atom's bond to one of its light atoms can be several times too low. The layer's copies are spectators, and whatever the equation names is added to them. Every structure has that same count, which stay whole on the slab but are arranged anew, and its energy is taken against the layer alone, as its own search arranged it, which needn't be the lowest way. What is added can squeeze the spectators into the rest of a small cell, which can cost more than on a wide face at this coverage. Only a metal atom that is added, bare or in a complex, may bond to spectators, and not if one of its ligands is their like. Any other bond to one counts as another species, and so as another step. Whether such a layer would form, or last at a process's temperature, isn't tested here.", "the_layer_alone_in_rev-vdW-DF2": {"copies_by_their_bonds": {"C to 1 Ir": 10}}, "known_errors": ["Against 9 binding energies of H, O and small molecules on Ru, Rh and Ir, derived from measurements, the mean absolute error was 0.33 eV (29% of the mean size) in rev-vdW-DF2, 0.49 (43%) in r²SCAN+rVV10, 0.33 (29%) in optB88-vdW and 0.29 (25%) in RPBE. In rev-vdW-DF2, all of them were too strong. RPBE's error is mostly that of NH₃ and two alkanes, which it binds too weakly or not at all. In rev-vdW-DF2, 7 differences between them of over 0.2 eV (0.61 on average) were 25% off, and 100% had the right sign. So rev-vdW-DF2 missed our pass mark (0.2 eV and 25%, with differences under 50% off and 85% right in sign). Trends between faces are barely tested. No measured case had a halogen, a precursor or a large ligand, or was on Mo or a compound.", "That check is of clean faces. Among spectators only two values were checked, water's binding among O on Ru and CO's barrier to burning among O on Rh (with 0.44 of a layer, against the measured 0.5), and the mean absolute error was 0.18 eV (20% of the mean size) in rev-vdW-DF2, 0.33 (37%) in r²SCAN+rVV10, 0.18 (21%) in optB88-vdW and 0.27 (30%) in RPBE. These are too few for a pass.", "A lower arrangement may exist. A fragment that is no step's reactant has seldom had such a start.", "Of 161 random states and tops on covered faces, a search twice as long from another seed found one lower by over 0.1 eV for 29 (18%), by 1.12 eV at most, and only a higher one for 25. It found one for 1 of the 2 that had none.", "In 14 random cases with no spin in the narrower cells, VASP's r²SCAN+rVV10 gave the saddles' heights over their two ends within 0.008 eV of this program's on average (1.0% of their mean size), and 0.04 eV at worst."], "search": "The learned potential PET-MAD relaxed 68 starts, and then 32 changes to the lowest. Some were set aside, as it bonded to a spectator (2 starts). Another learned potential relaxed the lowest again. DFT relaxed 5 of the proposed structures.", "reaction": "H2O(g) → OH* + 0.5 H2(g)", "its_energy_eV": {"covered": {"rev-vdW-DF2": 0.37, "r²SCAN+rVV10": 0.29, "optB88-vdW": 0.32, "RPBE": 1.01, "range": "0.72 eV, 145% of their mean size (0.08 eV without RPBE)", "signs": "agree"}, "clean": {"rev-vdW-DF2": -0.68, "r²SCAN+rVV10": -0.83, "optB88-vdW": -0.71, "RPBE": -0.3}}, "rise_from_the_clean_face_eV": {"rev-vdW-DF2": 1.06, "r²SCAN+rVV10": 1.12, "optB88-vdW": 1.03, "RPBE": 1.3, "range": "0.27 eV, 24% of their mean size (0.09 eV without RPBE)", "signs": "agree"}, "in_rev-vdW-DF2": {"bonded": "O to 1 Ir", "bonded_on_the_clean_face": "O to 2 Ir", "bonds_to_the_slab_Å": {"O1–Ir(s)": [1.93]}, "own_bonds_Å": {"O1–H2": 0.98}, "bader_charge_e": -0.36, "bader_charges_e": {"O1": -0.93, "H2": 0.56}, "work_function_eV": {"the_layer_alone": 6.43, "with_it": 6.4}, "wavenumbers_cm-1": "124 237 380 563 814 3612", "to_the_nearest_spectators_Å": ["H2–O(l) 2.17", "H2–C(l) 2.37", "O1–C(l) 2.61"], "structure_Å": "O1 0.00 0.00 1.70; H2 -0.32 0.88 1.98; Ir(s) -0.63 -0.58 -0.03; O(l) 0.44 2.90 2.19; C(l) -2.68 0.93 1.85; C(l) 1.43 -2.19 1.85"}, "run_times": ["a search for a fragment's layers with the learned potential PET-MAD (116 atoms): 2,679 s on 16 vCPUs (AMD EPYC).", "anneals by molecular dynamics, and relaxations with a learned potential, and not DFT (92 atoms): 145 s on one shared H100.", "relaxations with a learned potential, and not DFT, 2 runs (92 to 94 atoms): 1 to 2 s each on one shared H100.", "rev-vdW-DF2 relaxation of a slab in our DFT code, 10 runs (92 to 94 atoms): 121 to 552 s each on 16 vCPUs (AMD EPYC, Intel Xeon).", "rev-vdW-DF2 single point on a slab in our DFT code, with a search for lower electronic states, 4 runs (92 to 94 atoms): 45 to 515 s each on 16 vCPUs (AMD EPYC, Intel Xeon).", "a search for a fragment's poses with the learned potential PET-MAD (74 atoms): 89 s on 16 vCPUs (AMD EPYC).", "a search for a fragment's poses among spectators with the learned potential PET-MAD (94 atoms): 323 s on 16 vCPUs (AMD EPYC).", "r²SCAN+rVV10 single point on a slab in our DFT code, with a search for lower electronic states, 2 runs (92 to 94 atoms): 243 to 274 s each on 16 vCPUs (AMD EPYC).", "optB88-vdW single point on a slab in our DFT code, with a search for lower electronic states, 2 runs (92 to 94 atoms): 72 to 80 s each on 16 vCPUs (AMD EPYC, Intel Xeon).", "RPBE single point on a slab in our DFT code, with a search for lower electronic states, 2 runs (92 to 94 atoms): 74 to 85 s each on 16 vCPUs (AMD EPYC, Intel Xeon).", "rev-vdW-DF2 force constants of an adsorbate by finite differences in our DFT code (94 atoms): 268 s on 16 vCPUs (AMD EPYC)."]}